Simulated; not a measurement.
{"material": "GaN with Cr on 8.33% of the cation sites, stress-free", "series": ["GaN with 4 X on cation sites, in a cell of 48 formula units, stress-free: the element X changes", "GaN with n Cr on cation sites, in a cell of 48 formula units, stress-free: the number n changes"], "method": "Plane-wave PAW DFT in our DFT code, with static nuclei, in a neutral periodic cell of 48 formula units, Ga44Cr4N48. Structures were searched with the learned potential PET-MAD, which also proposed the steps, and relaxed on r²SCAN+rVV10's forces at the k-point (¼, ¼, ¼). Values in r²SCAN, PBEsol and LDA are each relaxed again in that functional, on its own lattice, and HSE06's are single points on the r²SCAN+rVV10 structures. Energies, gaps and charges are taken on four k-points that include Γ, after a search for lower electronic states, which also tries spin in the main method, and in the others if the gap is narrow. A gap is between the last filled and the first empty level there, a defect's included. The smooth cutoff is centred at 570 eV, or 510 eV in HSE06. The cell's size and c/a are free, and it keeps its hexagonal shape. The cations are in one fixed quasi-random arrangement. The moments of Cr start high and parallel, and there is no Hubbard U. The search for lower states seldom changes that order, though opposed moments can lie lower, and by unlike amounts in different structures. Coordinations are Hoppe's effective ones, with their weighted bond lengths. The dopants' and vacancies' sites aren't searched again in the reversed state, so it can differ in energy. Uniform reversal is a climbing elastic band on which the columns of atoms along c are held in step. The atoms are otherwise free. A barrier is its top over the starting state. That top wasn't tested for a second unstable direction, so a lower way may lie beside it. The polarisation is half the charge that a reversal moves along c, by Berry phases. Those phases, and the images' and the reversed state's energies, are at (¼, ¼, ¼). The steepest slope is the field along c at which the band's own path would run downhill throughout. Nothing is relaxed in a field, so it only estimates the intrinsic coercive field. Real films switch by nuclei and moving walls, at lower fields. The free path holds no atoms, and its barrier depends on the cell's size. It was searched with PET-MAD, on which its way between the saddles rests. The other methods have only the saddle that is highest in the main one.", "known_errors": ["The checks against measurements give mean differences, for r²SCAN+rVV10 unless another method is named. Our marks were set beforehand. A value's is in brackets, and changes between compositions or stresses have to be within 50% of their size, with 80% going the right way.", "The polarisation, against the remanent one of AlScN, AlBN, AlYN, AlGdN, GaScN and ZnMgO films: 7% off on 15 values (mark 10%); the changes are 37% off; 6 of 6 go the right way. This met our marks.", "The steepest slope of a uniform reversal's energy against its polarisation, in stress-free cells, against alloy films' coercive fields: 4.0 times as large on 9 values (mark 50%). This missed our marks. In clamped AlScN it's 6 times. Films switch by nuclei and moving walls.", "That slope's relative changes, against those of coercive fields: the changes are 39% off; 12 of 14 go the right way. This met our marks.", "Barriers have no measured values. Other dopants weren't checked, nor the effects of vacancies.", "VASP's r²SCAN+rVV10 differs by 1% on 6 barriers (of 228 meV per formula unit on average).", "In undoped crystals, on 24 barriers (of 409 meV per formula unit on average), the differences from the RPA are 3% for r²SCAN+rVV10, 4% for r²SCAN, 8% for PBEsol, 4% for LDA and 2% for HSE06.", "The free path is searched twice, the second time harder, and the lower sound one is kept. ", "Our DFT code warns that the Berry phases' mesh is coarse, but 2×2×4 k-points changed 7 polarisations by 0.2% at most.", "Another quasi-random arrangement of the dopants changed 12 uniform barriers by 4% on average, and 19 meV per formula unit at most."], "starting_state": {"r²SCAN+rVV10": {"a_A": 3.184, "c_A": 5.173, "c_over_a": 1.625, "mean_u": 0.377, "least_and_most_buckling_of_a_column_A": [0.62, 0.66], "volume_per_cation_site_A3": 22.7, "by_element": {"Ga": {"coordination": 4.0, "bond_A": 1.945, "bader_charge_e": 1.66}, "Cr": {"coordination": 4.0, "bond_A": 1.962, "bader_charge_e": 1.59}, "N": {"coordination": 4.0, "bond_A": 1.946, "bader_charge_e": -1.66}}, "moment_muB": 12.0}, "gap_eV": {"r²SCAN+rVV10": 0.59, "HSE06": 1.95}}, "uniform_reversal": {"by the layered hexagonal structure": {"motion": "Each buckled layer flattens, and buckles the other way.", "barrier_meV_per_formula_unit": {"r²SCAN+rVV10": 404.6, "r²SCAN": 411.9, "PBEsol": 395.2, "LDA": 411.0, "HSE06": 403.5}, "no_polarisation": {"r²SCAN+rVV10": "The Berry phase's branch couldn't be followed from one image to the next.", "r²SCAN": "The Berry phase's branch couldn't be followed from one image to the next.", "PBEsol": "The gap falls under 0.15 eV on this route.", "LDA": "The gap falls under 0.15 eV on this route."}, "reversed_state's_energy_meV_per_formula_unit": {"r²SCAN+rVV10": 0.0, "r²SCAN": 0.0, "PBEsol": -0.1, "LDA": 0.0}, "r²SCAN+rVV10": {"images": {"energy_meV_per_formula_unit": [0.0, 9.5, 53.3, 130.6, 240.8, 355.0, 404.5, 346.5, 223.1, 114.9, 43.6, 7.6, 0.0], "largest_force_left_eV_per_A": 0.07}}, "top": {"r²SCAN+rVV10": {"a_A": 3.323, "c_A": 4.62, "c_over_a": 1.39, "mean_u": 0.5001, "least_and_most_buckling_of_a_column_A": [-0.01, 0.01], "volume_per_cation_site_A3": 22.1, "by_element": {"Ga": {"coordination": 3.7, "bond_A": 1.949, "bader_charge_e": 1.71}, "Cr": {"coordination": 4.8, "bond_A": 2.027, "bader_charge_e": 1.62}, "N": {"coordination": 3.7, "bond_A": 1.956, "bader_charge_e": -1.7}}, "moment_muB": 12.0}, "gap_eV": {"r²SCAN+rVV10": 1.01, "HSE06": 2.48}}}}, "lowest_free_path_found": {"search": "PET-MAD relaxed 10 paths, towards 1 reversed state. The one that was kept, by its r²SCAN+rVV10 top, began as the route by the layered hexagonal structure, taken as a moving front. It has 22 high summits in PET-MAD, of which r²SCAN+rVV10 refined 5.", "barrier_meV_per_formula_unit": {"r²SCAN+rVV10": 111.4, "r²SCAN": 105.4, "PBEsol": 104.5, "LDA": 113.0, "HSE06": 98.1}, "r²SCAN+rVV10": {"barrier_eV_per_cell": 5.35, "barrier_over_the_lowest_uniform_one": 0.28, "columns_at_the_top": {"under a fifth of the way": 14, "on their way": 1, "over four fifths of the way": 9}}, "top": {"r²SCAN+rVV10": {"a_A": 3.204, "c_A": 5.228, "c_over_a": 1.632, "mean_u": 0.4766, "least_and_most_buckling_of_a_column_A": [-0.67, 0.67], "volume_per_cation_site_A3": 23.24, "by_element": {"Ga": {"coordination": 3.9, "bond_A": 1.942, "bader_charge_e": 1.67}, "Cr": {"coordination": 4.0, "bond_A": 1.961, "bader_charge_e": 1.59}, "N": {"coordination": 3.9, "bond_A": 1.943, "bader_charge_e": -1.66}}, "moment_muB": 12.0}, "gap_eV": {"r²SCAN+rVV10": 0.52, "HSE06": 1.89}}}, "changes": {"from": "GaN, stress-free", "the barrier to uniform reversal by the layered hexagonal structure, in meV per formula unit": {"r²SCAN+rVV10": -85.6, "r²SCAN": -83.5, "PBEsol": -72.9, "LDA": -76.0, "HSE06": -86.2, "methods_agree_on_the_sign": "yes"}, "the barrier on the lowest free path found, in meV per formula unit": {"r²SCAN+rVV10": -14.8, "r²SCAN": -14.6, "PBEsol": -14.0, "LDA": -13.6, "HSE06": -18.3, "methods_agree_on_the_sign": "yes"}}, "r²SCAN+rVV10_structure_at_the_top_by_the_layered_hexagonal_structure": {"cell_A": [[9.97, 0.0, 0.0], [0.0, 11.512, 0.0], [0.0, 0.0, 9.241]], "fractional_positions": {"Ga": "0.0020 0.0014 0.9688; 0.1688 0.2505 0.9694; 0.0008 0.1687 0.2183; 0.1669 0.4176 0.2262; 0.9969 0.0011 0.4695; 0.1665 0.2510 0.4690; 0.9996 0.1682 0.7201; 0.1667 0.4168 0.7127; 0.0018 0.4993 0.9696; 0.1688 0.7491 0.9678; 0.0020 0.6666 0.2154; 0.1649 0.9150 0.2246; 0.9965 0.5001 0.4691; 0.1615 0.7473 0.4704; 0.9984 0.6663 0.7231; 0.1636 0.9146 0.7138; 0.3320 0.9990 0.9699; 0.4977 0.2479 0.9603; 0.3337 0.1667 0.2271; 0.4989 0.4124 0.2221; 0.5047 0.2491 0.4777; 0.3309 0.1624 0.7112; 0.3349 0.4991 0.9630; 0.4986 0.7498 0.9776; 0.3318 0.6639 0.2266; 0.4988 0.9175 0.2265; 0.5005 0.7498 0.4611; 0.3348 0.6672 0.7120; 0.4994 0.9158 0.7118; 0.6643 0.9992 0.9697; 0.8329 0.2503 0.9691; 0.6658 0.1672 0.2164; 0.8314 0.4162 0.2161; 0.6686 0.0002 0.4688; 0.8334 0.2505 0.4695; 0.6673 0.1643 0.7221; 0.8336 0.4187 0.7225; 0.6654 0.5018 0.9693; 0.8349 0.7521 0.9766; 0.8354 0.9214 0.2162; 0.6703 0.5017 0.4693; 0.8347 0.7522 0.4611; 0.6697 0.6723 0.7198; 0.8335 0.9175 0.7222", "Cr": "0.3284 0.9983 0.4685; 0.5062 0.4150 0.7170; 0.3374 0.4975 0.4761; 0.6701 0.6671 0.2188", "N": "0.0018 0.0032 0.2171; 0.1672 0.2511 0.2210; 0.0002 0.1672 0.4710; 0.1615 0.4188 0.4686; 0.9996 0.0012 0.7212; 0.1674 0.2501 0.7177; 0.0009 0.1687 0.9675; 0.1707 0.4172 0.9697; 0.9991 0.5000 0.2146; 0.1677 0.7484 0.2155; 0.9970 0.6646 0.4702; 0.1572 0.9114 0.4678; 0.0008 0.4997 0.7241; 0.1662 0.7486 0.7229; 0.0002 0.6669 0.9684; 0.1682 0.9166 0.9701; 0.3309 0.9995 0.2377; 0.4993 0.2494 0.2164; 0.3373 0.1711 0.4679; 0.5111 0.4138 0.4898; 0.3301 0.9962 0.7007; 0.4968 0.2418 0.7227; 0.3319 0.1629 0.9711; 0.4991 0.4162 0.9514; 0.3365 0.4971 0.2371; 0.4955 0.7496 0.2206; 0.3299 0.6692 0.4707; 0.5039 0.9174 0.4684; 0.3343 0.4996 0.7002; 0.5027 0.7495 0.7180; 0.3347 0.6631 0.9672; 0.4960 0.9166 0.9696; 0.6659 0.0003 0.2153; 0.8333 0.2497 0.2193; 0.6689 0.1653 0.4691; 0.8333 0.4166 0.4680; 0.6661 0.9985 0.7230; 0.8319 0.2516 0.7192; 0.6665 0.1667 0.9692; 0.8325 0.4171 0.9704; 0.6602 0.4951 0.2167; 0.8406 0.7563 0.2192; 0.6686 0.6675 0.4507; 0.8329 0.9178 0.4691; 0.6726 0.5102 0.7224; 0.8340 0.7523 0.7197; 0.6677 0.6689 0.9882; 0.8340 0.9185 0.9693"}}, "run_times": ["one route's r²SCAN+rVV10 relaxations and elastic bands in our DFT code, with starts and steps from PET-MAD (96 atoms): 6,457 s on 8 vCPUs (AMD EPYC 9755).", "a search for paths with PET-MAD, and its r²SCAN+rVV10 saddles in our DFT code, 2 runs (96 atoms): 4,300 to 6,460 s each on 16 vCPUs (Intel Xeon 6975P-C).", "r²SCAN+rVV10 single points in our DFT code, with a search for lower electronic states and Bader charges (96 atoms): 2,691 s on 8 vCPUs (AMD EPYC 9755).", "the phases, bands and saddle relaxed again in r²SCAN, in our DFT code, with steps from PET-MAD (96 atoms): 2,733 s on 8 vCPUs (AMD EPYC 9755).", "r²SCAN single points in our DFT code, with a search for lower electronic states (96 atoms): 2,147 s on 8 vCPUs (AMD EPYC 9755).", "the phases, bands and saddle relaxed again in PBEsol, in our DFT code, with steps from PET-MAD (96 atoms): 5,506 s on 8 vCPUs (AMD EPYC 9755).", "PBEsol single points in our DFT code, with a search for lower electronic states (96 atoms): 960 s on 8 vCPUs (AMD EPYC 9755).", "the phases, bands and saddle relaxed again in LDA, in our DFT code, with steps from PET-MAD (96 atoms): 3,106 s on 8 vCPUs (AMD EPYC 9755).", "LDA single points in our DFT code, with a search for lower electronic states (96 atoms): 1,117 s on 8 vCPUs (AMD EPYC 9755).", "HSE06 single points in our DFT code, with a search for lower electronic states (96 atoms): 168 s on one H100.", "r²SCAN+rVV10 single points in our DFT code, with a search for lower electronic states and Berry phases (96 atoms): 3,073 s on 8 vCPUs (AMD EPYC 9755).", "r²SCAN single points in our DFT code, with a search for lower electronic states and Berry phases (96 atoms): 4,046 s on 8 vCPUs (AMD EPYC 9755).", "PBEsol single points in our DFT code, with a search for lower electronic states and Berry phases (96 atoms): 2,441 s on 8 vCPUs (AMD EPYC 9755).", "LDA single points in our DFT code, with a search for lower electronic states and Berry phases (96 atoms): 1,433 s on 8 vCPUs (AMD EPYC 9755)."]}